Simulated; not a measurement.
{"formula": "BaS3", "space_group": "P-42_1m", "property": "second-order optical susceptibility", "method": {"name": "r²SCAN perturbation theory to third order, for the electrons at low frequency with the ions held, on the structure from r²SCAN+rVV10", "program": "The DFT code, with our own scripts for the figures over directions", "known_error": "In our tests on 17 crystals with gaps over 1.5 eV in r²SCAN, a main entry was typically 15% from the one measured with infrared light and at worst 3 times it, in NaNO₂, and small entries were far rougher."}, "notes": ["The response has local fields but no excitons, and keeps r²SCAN's own gap, which is about 1.8 eV on its k-mesh, though a mesh can miss the band edges.", "d is half of χ⁽²⁾, in Voigt's notation with x, y and z along a, b and c. Symmetry, and Kleinman's at low frequency, gives the entries that aren't listed, and all change sign in the inverted crystal.", "A powder's d is Kurtz and Perry's root mean square over orientations, which ignores phase matching. The largest d is a size, without its sign.", "The remaining notes are on the crystal's structure and ground state.", "The gap in r²SCAN+rVV10 is typically 20 to 30% too narrow, by our tests."], "caution": "The crystal's structure or ground state is in some doubt; see the notes after the results.", "values": {"powder_d_pm_per_V": 2.09, "largest_d_with_pump_and_harmonic_polarised_alike_pm_per_V": 2.85, "light_polarised_for_that_d": "at θ = 55° from z and φ = 45° from x", "d_pm_per_V": {"d14": -2.47}, "refractive_indices_for_light_polarised": {"across c": 2.417, "along c": 2.267}, "miller_ratio_pm_per_V": 0.021}, "structure": {"cell": {"a": 6.874, "c": 4.16}, "sites": [["Ba", "2a", 0, 0, 0], ["S", "2c", 0, 0.5, 0.2069], ["S", "4e", 0.1797, 0.6797, 0.4775]], "relaxed_in": "r²SCAN+rVV10", "starting_structure": "a calculated one from the Materials Project"}, "ground_state": {"method": "r²SCAN+rVV10", "program": "dft", "energy_above_hull_meV_per_atom": 0, "magnetic_order": "none"}, "notes_on_the_results": {"notes": ["Miller's ratio is the powder's d over the cube of the mean linear susceptibility. The run bounds its own numerical error at 0.02 pm/V in an entry of d.", "The remaining notes are on the crystal's structure and ground state.", "Learned potentials relaxed some other structures of this formula and put them higher, and DFT didn't calculate them, so one may still be lower."]}, "run_times": {"this_property": ["r²SCAN DFPT Raman tensors and χ⁽²⁾ with their ground state (8 atoms, 96 k-points, 175-point k-mesh for the density and further k-points of its own for the field's response): 50 s on 16 vCPUs (AMD EPYC)."]}}